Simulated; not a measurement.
{"formula": "La6Ir3Te", "space_group": "P2_1/m", "property": "plasma frequency and Fermi velocity", "method": {"name": "r²SCAN", "program": "The DFT code and BoltzTraP2 26.3.1", "known_error": "In our tests on 28 metals, its plasma frequencies missed the measured ones by 13% in the median and were mostly too high, most of all in the magnets Fe and FeSn, at 1.7 and 2.6 times the measured."}, "notes": ["BoltzTraP2 interpolated the bands from 5054 irreducible k-points. The sums over the Fermi surface are at 300 K, without spin–orbit coupling. The plasma frequency is Drude's, unscreened. All electrons are taken to have one mean free path λ, which isn't calculated. Correlations that make electrons heavier are left out."], "values": {"plasma_frequency_eV": 1.8, "rms_fermi_velocity_1e5_m_per_s": 2.42, "resistivity_times_mean_free_path_1e-16_ohm_m2": 39.7, "lowest_plasma_frequency_eV": 1.34, "highest_plasma_frequency_eV": 2.27, "resistivity_times_mean_free_path_along_best_axis_1e-16_ohm_m2": 26.4, "resistivity_times_mean_free_path_along_worst_axis_1e-16_ohm_m2": 63.7}, "structure": {"cell": {"a": 12.231, "b": 4.295, "c": 12.356, "beta": 108.06}, "sites": [["La", "2e", 0.0368, 0.25, 0.4031], ["La", "2e", 0.1097, 0.25, 0.9583], ["La", "2e", 0.3526, 0.25, 0.5546], ["La", "2e", 0.5756, 0.25, 0.9105], ["La", "2e", 0.7446, 0.25, 0.2214], ["La", "2e", 0.8042, 0.25, 0.7387], ["Ir", "2e", 0.0277, 0.25, 0.1687], ["Ir", "2e", 0.3426, 0.25, 0.9223], ["Ir", "2e", 0.8133, 0.25, 0.4965], ["Te", "2e", 0.4314, 0.25, 0.3164]], "relaxed_in": "r²SCAN", "starting_structure": "a calculated one from the Alexandria database"}, "ground_state": {"method": "r²SCAN", "program": "dft", "energy_above_hull_meV_per_atom": 0, "magnetic_order": "none"}, "notes_on_the_results": {"notes": ["The plasma frequency is 2.27 eV along b, 1.66 at 2° from c and 1.34 at 2° from the normal to the bc plane, with a root mean square of 1.80. On their own k-mesh, these sums have 0.65 states per eV and atom at the Fermi level.", "The resistivity times λ is 26.4 × 10⁻¹⁶ Ω m² along b, 45.4 at 2° from c and 63.7 at 2° from the normal to the bc plane, with a harmonic mean of 39.7."]}, "run_times": {"this_property": ["r²SCAN single point with band energies, 19 runs (20 atoms, 84 k-points): from 29 s (bands at 39 k-points) to 2.6 min (bands at 697 k-points) on 16 vCPUs (AMD EPYC), summing to 34 min.", "BoltzTraP2, band interpolation and Boltzmann transport, 5 runs (20 atoms, 11 bands): from 4 s (39 irreducible k-points) to 17 s (1,826 irreducible k-points) on 4 vCPUs, summing to 34 s.", "BoltzTraP2, band interpolation and Boltzmann transport (20 atoms, 11 bands, 5,054 irreducible k-points): 62 s on 32 vCPUs (AMD EPYC).", "Together these used 9.6 vCPU-hours."]}}